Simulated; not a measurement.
{"formula": "CsRb4CuP2", "space_group": "P6_3/mmc", "property": "refractive index and optical absorption", "method": {"name": "r²SCAN+rVV10 by independent particles, moved to HSE06's gap, without excitons, local fields, phonons or spin–orbit coupling", "program": "dft", "known_error": "In our tests on 54 crystals with direct gaps over 1.2 eV, it missed the refractive index measured below the gap by 3% on average, while Abbe numbers were about a quarter too high, and absorption near the edge was often only half the measured."}, "notes": ["The onsets share the error of HSE06's gap. In our tests on 80 compounds of Cu or Ag, HSE06 missed the measured gap by 0.35 eV on average, and was usually too narrow."], "caution": "The crystal's structure or ground state is in some doubt; see the notes after the results.", "values": {"refractive_index_at_long_wavelengths": 2.41, "electronic_permittivity": 5.82, "refractive_index_at_589_nm": 3.23, "refractive_index_at_589_nm_by_polarisation": {"across c": 2.97, "along c": 3.69}, "birefringence_at_long_wavelengths": 0.362, "birefringence_at_589_nm": 0.72, "abbe_number": null, "onset_of_direct_absorption_at_1_per_μm_eV": 1.54, "onset_above_band_gap_eV": 0.66, "onset_of_direct_absorption_at_10_per_μm_eV": 2.03, "direct_absorption_at_589_nm_per_μm": 15, "efficiency_of_an_ideal_solar_cell_0.5_μm_thick_by_direct_absorption_percent": 16.3}, "structure": {"cell": {"a": 5.9, "c": 18.61}, "sites": [["Cs", "2c", "1/3", "2/3", 0.25], ["Rb", "4e", 0, 0, 0.1472], ["Rb", "4f", "1/3", "2/3", 0.0489], ["Cu", "2d", "1/3", "2/3", 0.75], ["P", "4f", "1/3", "2/3", 0.6306]], "relaxed_in": "r²SCAN+rVV10", "starting_structure": "a calculated one, made by putting other elements into a structure from the Materials Project or the Crystallography Open Database and relaxing it with the learned potential PET-OMat"}, "ground_state": {"method": "r²SCAN+rVV10", "program": "dft", "energy_above_hull_meV_per_atom": 0, "magnetic_order": "none"}, "notes_on_the_results": {"notes": ["Every transition is moved up by 0.48 eV, which makes the least direct gap 1.09 eV, as in HSE06. The band gap in HSE06 is 0.87 eV, and without phonons nothing is absorbed between the two.", "The transition across r²SCAN+rVV10's least direct gap, at Γ, is forbidden or nearly so: its Kane energy 2|p|²/m is under 0.01 eV. The first transition at that point whose mean Kane energy is 1 eV or more lies 0.74 eV higher.", "Direct absorption that is under 1 per μm, but can still matter in a thick piece, begins at the least direct gap of 1.09 eV.", "Some polarisation reaches 1 per μm at 1.47 eV, and at 1.59 eV all of them do, a spread of 0.12 eV. By axis, it is first reached at 1.59 eV across c and 1.47 eV along c.", "Up to 8 eV, the mean ε₂, smoothed by 0.1 eV, has peaks of 5.5 at 2.2 eV, 6.1 at 2.8 eV, 4.4 at 3.6 eV and 8.3 at 4.3 eV.", "Light of 589 nm lies above the direct gap, so the index there is the real part of a complex one, which we haven't tested and which can change fast with the wavelength. The mean index doesn't rise from 656 nm to 486, where it is 3.10 and 2.40, so it has no Abbe number.", "Sunlight (AM1.5G) offers 52.1 mA/cm² above the band gap of 0.87 eV, of which a film 500 nm thick on a mirror, with no reflection at its front, absorbs 30.8 by direct transitions. With only the radiative loss of a perfect absorber with that gap, a film's efficiency would be 16.3%.", "The remaining notes are on the crystal's structure and ground state.", "In r²SCAN+rVV10, a gap as narrow as this crystal's is often half the real one, or less."]}, "run_times": {"this_property": ["HSE06 single point with band energies (16 atoms, 50 k-points, bands at 4 k-points): 23 s on 32 vCPUs (Intel Xeon).", "r²SCAN+rVV10 single point with independent-particle optics (16 atoms, 72 k-points, 170 bands, k·p interpolation between the k-points): 1.8 min on 4 vCPUs (Intel Xeon).", "r²SCAN+rVV10 single point with independent-particle optics (16 atoms, 72 k-points, 1 k-point for the optics, 27 empty bands): 50 s on 4 vCPUs (Intel Xeon).", "Together these used 23 vCPU-minutes."]}}